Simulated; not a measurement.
{"formula": "NaLiAlTi(PO4)3", "space_group": "C2", "property": "orbital make-up of the electronic states", "method": {"name": "r²SCAN, with Löwdin's projections of the states", "program": "our DFT code", "known_error": "In our tests on 61 crystals, our DFT code and VASP agreed within 0.05 eV on a centre and 1 point on a share nine times in ten, but another choice of orbitals often changes a share by 10 to 60% of itself, and typically moves a centre by 0.1 eV, or by 0.3 for an early metal's d and 0.7 for a metal's p."}, "notes": ["Our DFT code projects the states on free atoms' orbitals, made orthogonal by Löwdin's method, and our own script averages over energy, so counts and shares are approximate.", "A shell's centre is the mean energy of the middle 80% of its filled states, over all its element's atoms, and its marks are the means around their 10% and 90% points. Its count includes its share of the bonds, so a formally empty shell has one too.", "What a shell has below the lowest energy that is counted, as in the 2s bands of N, O and F, is left out, so its count can be short.", "Energies are from the valence-band top, and states are counted down to −12 eV. A shell may have gaps between its marks, so its centre is a mean and needn't be a level. Weight in a distant band can pull a mark far out, and the centre too.", "The shares of the highest filled and the lowest empty state are means over any states that are degenerate with them. Those within 0.3 eV can differ, since a flatter band nearby can outweigh that state.", "The rest of the states lies in shells that aren't named, such as most elements' outer s, or in no orbital, as between the atoms. Most metals' empty p shells aren't projected on, so their neighbours' counts and shares take in part of that weight.", "The remaining notes are on the crystal's structure and ground state.", "In a wide-gap oxide of Ti, V, Nb, Ta, Mo or W, the gap in r²SCAN is typically 0 to 15% below the measured edge of absorption, by our tests."], "values": {"filled_shells": {"Al 3p": {"electrons_per_atom": 0.8, "centre_eV": -5.78, "lower_mark_eV": -8.4, "upper_mark_eV": -2.7}, "Ti 3d": {"electrons_per_atom": 1.9, "centre_eV": -4.07, "lower_mark_eV": -7.3, "upper_mark_eV": -1.3}, "P 3p": {"electrons_per_atom": 1.0, "centre_eV": -5.35, "lower_mark_eV": -6.6, "upper_mark_eV": -2.6}, "O 2p": {"electrons_per_atom": 5.1, "centre_eV": -3.02, "lower_mark_eV": -6.7, "upper_mark_eV": -0.7}}, "shares_within_0.3_eV_of_the_valence_band_top_percent": {"O 2p": 98, "the rest": 1}, "shares_within_0.3_eV_of_the_conduction_band_bottom_percent": {"Ti 3d": 81, "O 2p": 13, "P 3p": 2, "the rest": 4}, "shares_of_the_highest_filled_state_percent": {"O 2p": 99, "the rest": 1}, "shares_of_the_lowest_empty_state_percent": {"Ti 3d": 83, "O 2p": 10, "P 3p": 3, "the rest": 4}}, "structure": {"cell": {"a": 14.51, "b": 8.448, "c": 8.712, "beta": 124.03}, "sites": [["Na", "4c", 0.26, -0.0221, 0.2615], ["Li", "4c", 0.2054, 0.3086, 0.0797], ["Al", "4c", 0.1046, 0.0333, 0.8068], ["Ti", "4c", 0.1109, 0.5382, 0.3191], ["P", "2a", 0, 0.2497, 0], ["P", "2b", 0, 0.3064, 0.5], ["P", "4c", 0.1432, 0.8881, 0.5116], ["P", "4c", 0.1462, 0.6862, 0.0045], ["O", "4c", 0.0351, 0.9571, 0.3569], ["O", "4c", 0.0384, 0.6067, 0.8511], ["O", "4c", 0.0667, 0.4145, 0.453], ["O", "4c", 0.0673, 0.1518, 0.9493], ["O", "4c", 0.086, 0.212, 0.6689], ["O", "4c", 0.0896, 0.3553, 0.1589], ["O", "4c", 0.1462, 0.7065, 0.4917], ["O", "4c", 0.1464, 0.8642, 0.9766], ["O", "4c", 0.1625, 0.6615, 0.1927], ["O", "4c", 0.1678, 0.9138, 0.7055], ["O", "4c", 0.2382, 0.9608, 0.5044], ["O", "4c", 0.2421, 0.6116, 0.0006]], "relaxed_in": "r²SCAN", "starting_structure": "a calculated one from the Alexandria database"}, "ground_state": {"method": "r²SCAN", "program": "our DFT code", "energy_above_hull_meV_per_atom": 14, "magnetic_order": "none"}, "run_times": {"this_property": ["Our DFT code, r²SCAN single point with density of states (38 atoms, 4×4×4 k-mesh, 9×9×9 k-mesh for the density of states): 4.4 min on 16 vCPUs (Intel Xeon)."]}}